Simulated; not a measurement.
{"formula": "Y6Mg5Al", "space_group": "Cmmm", "property": "orbital make-up of the electronic states", "method": {"name": "r²SCAN, with Löwdin's projections of the states", "program": "our DFT code", "known_error": "In our tests on 61 crystals, our DFT code and VASP agreed within 0.05 eV on a centre and 1 point on a share nine times in ten, but another choice of orbitals often changes a share by 10 to 60% of itself, and typically moves a centre by 0.1 eV, or by 0.3 for an early metal's d and 0.7 for a metal's p."}, "notes": ["Our DFT code projects the states on free atoms' orbitals, made orthogonal by Löwdin's method, and our own script averages over energy, so counts and shares are approximate.", "A shell's centre is the mean energy of the middle 80% of its filled states, over all its element's atoms, and its marks are the means around their 10% and 90% points. Its count includes its share of the bonds, so a formally empty shell has one too.", "Energies are from the Fermi level, and states are counted down to −17 eV. A shell may have gaps between its marks, so its centre is a mean and needn't be a level. Weight in a distant band can pull a mark far out, and the centre too.", "Densities of states are of both spins, and are converged to about 5%, except beside narrow peaks and in dips. Those at the Fermi level are averaged over about 0.1 eV, so beside a steep edge they take in its tail.", "The rest of the states lies in shells that aren't named, such as most elements' outer s, or in no orbital, as between the atoms. Most metals' empty p shells aren't projected on, so their neighbours' counts and shares take in part of that weight.", "The d shell of Y is wide enough to take in part of the neighbours' states, so its weight in the filled states and at the Fermi level can be too high."], "values": {"filled_shells": {"Y 4d": {"electrons_per_atom": 2.4, "centre_eV": -1.16, "lower_mark_eV": -3.0, "upper_mark_eV": -0.1}, "Al 3p": {"electrons_per_atom": 2.7, "centre_eV": -1.68, "lower_mark_eV": -3.5, "upper_mark_eV": -0.4}}, "states_at_the_fermi_level_per_eV_per_atom": 0.98, "mean_states_per_eV_per_atom_in_ranges_from_the_fermi_level": {"−1.5 to 0 eV": 0.82, "−0.3 to 0 eV": 1.08, "0 to 0.3 eV": 0.75, "0 to 1.5 eV": 0.74}, "shares_at_the_fermi_level_percent": {"Y 4d": 77, "Al 3p": 3, "the rest": 20}, "states_at_the_fermi_level_per_eV_per_atom_of_its_element": {"Y 4d": 1.5, "Al 3p": 0.33}}, "structure": {"cell": {"a": 5.335, "b": 16.029, "c": 7.539}, "sites": [["Y", "4k", 0, 0, 0.2594], ["Y", "8n", 0, 0.3379, 0.2559], ["Mg", "2b", 0.5, 0, 0], ["Mg", "4i", 0, 0.1682, 0], ["Mg", "4j", 0, 0.1714, 0.5], ["Al", "2c", 0.5, 0, 0.5]], "relaxed_in": "r²SCAN", "starting_structure": "a calculated one from the Alexandria database"}, "ground_state": {"method": "r²SCAN", "program": "our DFT code", "energy_above_hull_meV_per_atom": 2, "magnetic_order": "none"}, "notes_on_the_results": {"notes": ["Within 1.5 eV of the Fermi level the density of states, per eV and atom and averaged over about 0.1 eV, is highest (1.10) at −0.10 eV. It stays above half of that from −1.58 to +0.47 eV, which reaches beyond those 1.5 eV. Within 1.5 eV of the Fermi level it is lowest (0.50) at +0.80 eV."]}, "run_times": {"this_property": ["Our DFT code, r²SCAN single point with density of states (12 atoms, 245 k-points, 1,521-point k-mesh for the density of states): 42 s on 16 vCPUs (AMD EPYC)."]}}